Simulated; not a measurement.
{"formula": "CaTa4O11", "space_group": "P6_322", "property": "a U for most anions' p and metals' d shells, and the gap", "method": {"name": "ACBN0, starting from the crystal as relaxed in r²SCAN", "program": "Octopus 16.4; Quantum ESPRESSO 7.5", "run_in": "PBEsol+U by ACBN0", "as_run": ["Octopus calculated a U, less its J, for each shell below, from its own orbitals and occupations by ACBN0, self-consistently in PBEsol, without spin or spin–orbit coupling and with no atom moved."], "by_quantity": ["band gap: PBEsol with ACBN0's U's"], "in_general": "ACBN0 gives most anions' p shells and most metals' filled or filling d shells a U, from their Hartree–Fock energy, self-consistently in PBEsol without spin–orbit coupling. Its orbitals aren't orthogonalised, which can change gaps by 1 eV. A magnet starts from its ground state's order, and its orbitals' states aren't searched. On 67 crystals, four magnetic, our tests missed measured gaps by 0.5 eV on average, and by up to 2.4. Octopus calculates the U's and the bands, and Quantum ESPRESSO checks the gap with the same U's. Our own scripts read the gaps from them."}, "notes": ["Octopus calculated a U, less its J, for each shell below, from its own orbitals and occupations by ACBN0, self-consistently in PBEsol, without spin or spin–orbit coupling and with no atom moved.", "The band edges were sought on the k-mesh, and at the ground state's own edges and nearest valleys."], "structure": {"cell": {"a": 6.222, "c": 12.287}, "sites": [["Ca", "2c", "1/3", "2/3", 0.25], ["Ta", "2d", "1/3", "2/3", 0.75], ["Ta", "6g", 0.6414, 0, 0], ["O", "4f", "1/3", "2/3", 0.034], ["O", "6g", 0.2457, 0, 0], ["O", "12i", 0.0545, 0.4343, 0.6557]], "relaxed_in": "r²SCAN", "starting_structure": "a measured one from the Crystallography Open Database"}, "values": {"band_gap_by_ACBN0_in_eV": 5.23, "mean_U_of_the_most_electronegative_anion's_p_shell_by_ACBN0_in_eV": 8.4}, "notes_on_the_results": {"notes": ["Hubbard U: Ta1 5d 0.76, Ta2 5d 0.86, O1 2p 8.57, O2 2p 8.50 and O3 2p 8.32 eV. No other shell gets one. A state counts towards a U by its share on that shell, so the U is smaller, often by half, where the shell's band mixes with another.", "Band gap: those U's give 5.23 eV (Quantum ESPRESSO, which checks it, gives 5.24 eV). It is indirect, and the least direct one is 5.29 eV. In plain PBEsol, on the same structure, the gap is 3.64 eV."]}, "run_times": {"this_calculation": ["Octopus, PBEsol ACBN0 self-consistent DFT+U ground state with a second run without U (32 atoms, 32 k-points, 38×38×72 real-space grid): 94 min on 32 vCPUs (Intel Xeon)."]}}